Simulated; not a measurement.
{"formula": "Sr9Tl4H", "space_group": "I4/m", "property": "plasma frequency and Fermi velocity", "method": {"name": "r²SCAN", "program": "The DFT code and BoltzTraP2 26.3.1", "known_error": "In our tests on 28 metals, its plasma frequencies missed the measured ones by 13% in the median and were mostly too high, most of all in the magnets Fe and FeSn, at 1.7 and 2.6 times the measured."}, "notes": ["BoltzTraP2 interpolated the bands from 527 irreducible k-points. The sums over the Fermi surface are at 300 K, without spin–orbit coupling. The plasma frequency is Drude's, unscreened. All electrons are taken to have one mean free path λ, which isn't calculated. Correlations that make electrons heavier are left out."], "structure": {"cell": {"a": 13.383, "c": 5.653}, "sites": [["Sr", "2a", 0, 0, 0], ["Sr", "8h", 0.1114, 0.3781, 0], ["Sr", "8h", 0.3177, 0.6079, 0], ["Tl", "8h", 0.0962, 0.7606, 0], ["H", "2b", 0, 0, 0.5]], "relaxed_in": "r²SCAN", "starting_structure": "a calculated one, made by putting other elements into a structure from the Materials Project or the Crystallography Open Database and relaxing it with the learned potential PET-OMat"}, "values": {"plasma_frequency_eV": 1.41, "rms_fermi_velocity_1e5_m_per_s": 1.63, "resistivity_times_mean_free_path_1e-16_ohm_m2": 44.2, "lowest_plasma_frequency_eV": 1.36, "highest_plasma_frequency_eV": 1.5, "resistivity_times_mean_free_path_along_best_axis_1e-16_ohm_m2": 38.4, "resistivity_times_mean_free_path_along_worst_axis_1e-16_ohm_m2": 47.8}, "ground_state": {"method": "r²SCAN", "program": "dft", "energy_above_hull_meV_per_atom": 7, "magnetic_order": "none"}, "notes_on_the_results": {"notes": ["The plasma frequency is 1.36 eV in the ab plane and 1.50 along c, with a root mean square of 1.41. On their own k-mesh, these sums have 1.03 states per eV and atom at the Fermi level.", "The resistivity times λ is 47.8 × 10⁻¹⁶ Ω m² in the ab plane and 38.4 along c, with a harmonic mean of 44.2."]}, "run_times": {"this_property": ["r²SCAN single point with band energies, 7 runs (14 atoms, 81 k-points): from 10 s (bands at 28 k-points) to 46 s (bands at 320 k-points) on 16 vCPUs (Intel Xeon), summing to 3.2 min.", "BoltzTraP2, band interpolation and Boltzmann transport, 4 runs (14 atoms, 8 bands): from 2 s (96 irreducible k-points) to 5 s (527 irreducible k-points) on 4 vCPUs (AMD EPYC), summing to 13 s.", "Together these used 52 vCPU-minutes."]}}